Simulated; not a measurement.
{"formula": "TiAu4Zn", "space_group": "C2/m", "property": "Bader charges", "method": {"name": "r²SCAN, with Bader's analysis of the density", "program": "our DFT code", "known_error": "In our tests on over 100 crystals, our DFT code's and VASP's mean charges of an element differed by 0.01 e in the median, and by about 0.3 e at most, in perchlorates, where our DFT code's match a calculation with all the electrons."}, "notes": ["A Bader charge is not an oxidation state: in a salt it's usually smaller, and in an alloy it also counts how the atoms share the space.", "Our own script averages the atoms' charges, and gives any maximum of the density on a bond between two like atoms of a non-metal or metalloid to those atoms.", "Electrons between the atoms, as in an electride, count as an atom's unless the density has a maximum there.", "The values leave out spin–orbit coupling."], "structure": {"cell": {"a": 9.234, "b": 3.455, "c": 6.645, "beta": 109.61}, "sites": [["Ti", "2a", 0, 0, 0], ["Au", "4i", 0.3336, 0, 0.1668], ["Au", "4i", 0.3461, 0, 0.6679], ["Zn", "2c", 0, 0, 0.5]], "relaxed_in": "r²SCAN", "starting_structure": "a calculated one from the Alexandria database"}, "values": {"mean_charges_e": {"Ti": 1.62, "Au": -0.57, "Zn": 0.66}, "mean_basin_volumes_Å3": {"Ti": 9.7, "Au": 19.7, "Zn": 11.4}}, "ground_state": {"method": "r²SCAN", "program": "our DFT code", "energy_above_hull_meV_per_atom": 13, "magnetic_order": "none"}, "run_times": {"this_property": ["Our DFT code, r²SCAN single point with Bader charges (6 atoms, 972 k-points): 43 s on 4 vCPUs (AMD EPYC)."]}}